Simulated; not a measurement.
{"formula": "SrB2S4", "space_group": "P2_1/c", "property": "point defect", "of": {"defect": "B vacancy", "site": ["B", "4e", 0.4657, 0.5839, 0.5689]}, "method": {"name": "HSE06 supercell at one k-point, with the atoms held where r²SCAN left them after a search in PBEsol, and corrected for its size", "program": "VASP 6.6.1, with our DFT code for the band gap and the permittivities, and pydefect 0.10.1 for the correction", "known_error": "This sort of defect wasn't checked systematically, but donors' levels deeper than 0.1 eV were 0.3 eV from measured ones on average, and anion vacancies' 0.5 eV; it binds localised holes less deeply than our study in r²SCAN, by up to 2 eV in the widest gaps."}, "notes": ["At a charge of −1 or above, the vacancy's holes can bond the anions around it in many ways. So further starting structures brought those anions together, or moved one towards the empty site. The most promising new structures, if any, were also relaxed in r²SCAN, and count where it finds them clearly lower. A still lower one isn't ruled out.", "Only the nearest neighbours are listed, so longer bonds may be left out.", "The remaining notes are on the crystal's structure and ground state.", "The gap in r²SCAN is typically 20 to 30% too narrow, by our tests."], "caution": "Some of these results are doubtful; see the notes after them.", "structure": {"cell": {"a": 6.512, "b": 14.204, "c": 6.12, "beta": 109.98}, "sites": [["Sr", "4e", 0.1889, 0.1032, 0.3043], ["B", "4e", 0.2709, 0.7278, 0.8202], ["B", "4e", 0.4657, 0.5839, 0.5689], ["S", "4e", 0.0857, 0.7389, 0.0062], ["S", "4e", 0.2673, 0.0075, 0.8563], ["S", "4e", 0.3708, 0.5998, 0.8301], ["S", "4e", 0.4724, 0.1957, 0.0609]], "relaxed_in": "r²SCAN", "starting_structure": "a measured one from the Crystallography Open Database"}, "values": {"host_band_gap_eV": 3.83, "stable_charges": null, "transition_levels": [{"charges": "+1/-1", "above_valence_band_eV": null, "below_conduction_band_eV": null}, {"charges": "-1/-3", "above_valence_band_eV": 2.29, "below_conduction_band_eV": 1.53}]}, "ground_state": {"method": "r²SCAN", "program": "our DFT code", "energy_above_hull_meV_per_atom": 0, "magnetic_order": "none"}, "notes_on_the_results": {"notes": ["Charges from +1 to −3 were calculated, in a supercell of 84 atoms whose images lie 10.3 Å apart. There, at one mean-value k-point, away from Γ, VASP relaxed 39 defect structures with PBEsol, and then, with r²SCAN, the best at each charge that the defect held. A relaxation stops, often at its first step in the second functional, once it is predicted to gain under 4 meV more in the first or 8 meV in the second, and that gain is counted. One that runs out of steps may have up to 50 meV left. The size correction (after Kumagai and Oba) uses a static permittivity of 8.4 to 10.9 by axis. Of two sites it is on the one that is lowest at a charge of −3, by 0.88 eV in PBEsol. Its other charges were started only there, and on another site its levels may differ.", "VASP then ran HSE06 on five of the defect's structures and on the perfect cell, with the atoms held. Those are the states that were stable in r²SCAN or might become so, and the hybrid hasn't tested any other charge. The valence-band top is the perfect cell's highest level, moved by r²SCAN's step from its k-point to the true top, and the gap of 3.8 eV is HSE06's by our DFT code.", "As the Fermi level rises through the gap, the defect's charge seems to go from +1 to −1, then −3. (+1/−1) isn't settled: at a charge of 0, its hole might trap itself in so polar a crystal, and no distortion that would trap it was calculated. Whatever that state's energy, the charges +1 and −1 cross 1.20 eV above the valence-band top and 2.63 eV below the conduction-band bottom, so the acceptor level is at least that deep. The charge of +1 may not be stable at all, since the state at a charge of 0 may lie lower. (−1/−3) lies 2.29 eV above the valence-band top and 1.53 eV below the conduction-band bottom. It takes more than one electron at once (negative U), and there the charge −2 lies 0.16 eV higher.", "Counting from the valence-band top, the study from r²SCAN's energies, in the same gap, has (+1/−1) unsettled at 1.19 eV; (−1/−2) unsettled at 2.07 eV; (−2/−3) at 2.37 eV. That study's energy at a charge of −2 isn't plain r²SCAN's, whose self-interaction tends to spread a carrier. The trapped hole's energy is taken from its orbital, as calculated in the same structure without that carrier.", "At a charge of −3, its 4 nearest S (at first 1.88 to 1.97 Å away) move by 0.2 to 0.5 Å outwards. At a charge of −1, its 4 nearest S (at first 1.88 to 1.97 Å away) move by up to 0.5 Å outwards and 0.5 Å inwards, and two S have formed a bond of 2.10 Å. At a charge of +1, one S atom nearby moves 1.3 Å towards the site, and then has 2 S at 2.05 Å.", "With self-interaction taken out, the study in r²SCAN traps a hole 2.37 eV from the valence-band top, at a charge of −2. Methods can differ by half an eV or more on such a carrier, even on one structure.", "HSE06 often makes so wide a gap too narrow, by a few tenths of an eV or, in the widest, by over 2 eV, so levels may lie further from one edge or both than is given, and one just inside the true gap may be missed."]}, "run_times": {"this_property": ["Our DFT code, r²SCAN single point (28 atoms, 20 k-points): 17 s on 4 vCPUs (AMD EPYC).", "Our DFT code, HSE06 single point with band energies (28 atoms, 12 k-points, bands at 1 k-point): 1.8 min on 16 vCPUs (AMD EPYC).", "Our DFT code, r²SCAN single point with band energies (28 atoms, 40 k-points, bands at 4 k-points): 12 s on 16 vCPUs (AMD EPYC).", "Our DFT code, r²SCAN DFPT Γ-point phonons, permittivity and Born charges with their ground state (28 atoms, 20 k-points, 80-point k-mesh for the density and further k-points of its own for the field's response): 2.5 min on 16 vCPUs (AMD EPYC).", "pydefect, finite-size charge corrections, 51 runs: 2 to 8 s each on 4 vCPUs, summing to 2.6 min.", "Its runs, timed or not, include those on the perfect crystal, and the semilocal search for the defect's structures."]}}